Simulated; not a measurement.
{"material": "amorphous Dy₀.₈Si₀.₂O₁.₆ on SiGe", "family": "amorphous insulators on silicon, germanium and other cubic channels", "design": {"channel": "SiGe", "host": "Dy", "guest": "Si", "share": 0.2, "nitrogen": 0}, "what": "one periodic stack of amorphous Dy₀.₈Si₀.₂O₁.₆ and SiGe(001), with two interfaces", "formula": "Dy36Ge44O88Si53", "method": "A stack is periodic, with two abrupt interfaces on SiGe(001), and has no native oxide, interlayer, hydrogen or fixed charge. The insulator has just enough extra anions to take the electrons of the faces' cut bonds. The channel is an unstrained, ordered cell of eight atoms, and not a random alloy. The insulator was melted and quenched between the faces by the learned potential PET-MAD, with every mass set to 25 u, under restraints that keep the channel whole, its back bonds free of anions, the anions apart and the film unpolarised. Then r²SCAN relaxed it for up to about eight steps at one k-point, with the channel's inner planes held, and lined up the two sides by the potentials at their atoms. The insulator's edges are medians over 6 cells of the glass alone, which PET-MAD quenched and r²SCAN relaxed. They are from PBE0 with 1/ε∞ of exact exchange, in one snapshot of PET-MAD's zero-point and 300 K vibrations. The channel's edges are HSE06's at r²SCAN's lattice, with the valence edge raised as spin–orbit coupling raises r²SCAN's. The code is our DFT code, but for the channel's lattice and spin–orbit shift and the glass's ε∞, which are VASP's.", "check_against_measurements": {"summary": "This method failed its check, against internal photoemission from one group on 12 channels and photoemission from seven groups on silicon. Between channels, a change in the insulator's conduction edge over the channel's valence edge was 0.68 eV off (root mean square), where 0.5 was allowed and predicting no change gives 0.70. A change of insulator was 0.69 eV off for electrons, against 0.64, and 0.87 for holes, against 0.92. Without silica, both were about twice as far off as predicting no change. Against internal photoemission, the conduction edges of insulators other than silica lay 0.5 eV too low on silicon, on average, and 0.5 eV too high on germanium. Barriers for holes were 0.7 eV too high on average, and Al₂O₃'s and HfO₂'s on silicon 0.9 to 2.3 eV too high. Nine of the alloy channels weren't compared, SiGe among them. The channel's gap, which the barrier for electrons subtracts, is unchecked, as are the density, the permittivity and the bonds.", "properties": {}}, "known_limit": "Where our DFT code holds a lanthanide's 4f shell in the core, it uses pslibrary's PAW files with an added f projector. That projector was set by agreement with VASP, so a repeat in VASP isn't wholly independent.", "caveats": ["The potential feels no long-range field, and it sets where the ions near the interface end up, and so the interface's dipole. Melting eight pairs again in r²SCAN moved their mean barriers by up to 0.7 eV, and the standard errors leave that out.", "A stack has a gap if r²SCAN gives it over 0.3 eV at its one k-point. The others are averaged in, and the mean is unsound if they are the majority.", "The learned potential treated Dy as Y. DFT has Dy with its 4f shell in the core, so the edges leave out any 4f levels.", "By our own rule, a cell is partly crystallised if its cations' strongest Bragg peak is over half a perfect crystal's. Glassy ones have 0.15 to 0.4 of it, and some lie between.", "The hybrid's gaps of these glasses can miss those of real films by about 2 eV either way. Silica's is 9.9 eV against a measured 8.9 (Afanas'ev and Stesmans, 2000)."], "this_stack": {"electron_barrier_ev": 2.817, "hole_barrier_ev": 2.423, "r2scan_gap_at_one_k_point_ev": 0.928}, "mean_of_all_stacks": {"electron_barrier_ev": 2.216, "hole_barrier_ev": 3.025, "percent_with_a_gap": 90.0}, "partly_crystallised": false, "strongest_bragg_peak_of_the_cations": 0.318, "mean_atom_of_the_channel_faces": {"bonds_to_insulator_anions": 2.0, "bonds_to_insulator_cations": 0.0, "bonds_along_the_face": 0.0, "share_with_under_four_bonds": 0.0}, "largest_force_left_ev_angstrom": 0.72, "quench_ps": 13.8, "structure_from_learned_potential": {"lattice_angstrom": [[11.106, 0.0, 0.0], [0.0, 11.106, 0.0], [0.0, 0.0, 31.348]], "sites_fractional": [["Si", 0.0269, 0.0102, 0.4538], ["Ge", 0.2299, 0.2197, 0.4396], ["Si", 0.0111, 0.5026, 0.4351], ["Ge", 0.2065, 0.7221, 0.4426], ["Si", 0.5069, 0.9993, 0.4523], ["Ge", 0.7094, 0.2246, 0.4548], ["Si", 0.5176, 0.5088, 0.4423], ["Ge", 0.7406, 0.7158, 0.4428], ["Si", 0.1263, 0.3696, 0.3958], ["Ge", 0.3798, 0.1043, 0.4001], ["Si", 0.1094, 0.8745, 0.3999], ["Ge", 0.3771, 0.6263, 0.4021], ["Si", 0.6142, 0.3613, 0.4003], ["Ge", 0.8746, 0.1181, 0.4099], ["Si", 0.6188, 0.8699, 0.4053], ["Ge", 0.876, 0.616, 0.3928], ["Si", 0.9953, 0.2427, 0.357], ["Ge", 0.2422, 0.9929, 0.355], ["Si", 0.9979, 0.7502, 0.3532], ["Ge", 0.2522, 0.5007, 0.3547], ["Si", 0.4953, 0.2413, 0.3552], ["Ge", 0.7474, 0.9982, 0.3596], ["Si", 0.501, 0.7514, 0.3567], ["Ge", 0.7391, 0.4896, 0.3539], ["Si", 0.1223, 0.125, 0.31], ["Ge", 0.3778, 0.375, 0.31], ["Si", 0.1223, 0.625, 0.31], ["Ge", 0.3778, 0.875, 0.31], ["Si", 0.6223, 0.125, 0.31], ["Ge", 0.8778, 0.375, 0.31], ["Si", 0.6223, 0.625, 0.31], ["Ge", 0.8778, 0.875, 0.31], ["Si", 0.0027, 0.0, 0.2657], ["Ge", 0.2472, 0.25, 0.2657], ["Si", 0.0027, 0.5, 0.2657], ["Ge", 0.2472, 0.75, 0.2657], ["Si", 0.5027, 0.0, 0.2657], ["Ge", 0.7472, 0.25, 0.2657], ["Si", 0.5027, 0.5, 0.2657], ["Ge", 0.7472, 0.75, 0.2657], ["Si", 0.1223, 0.375, 0.2214], ["Ge", 0.3778, 0.125, 0.2214], ["Si", 0.1223, 0.875, 0.2214], ["Ge", 0.3778, 0.625, 0.2214], ["Si", 0.6223, 0.375, 0.2214], ["Ge", 0.8778, 0.125, 0.2214], ["Si", 0.6223, 0.875, 0.2214], ["Ge", 0.8778, 0.625, 0.2214], ["Si", 0.0027, 0.25, 0.1771], ["Ge", 0.2472, 0.0, 0.1771], ["Si", 0.0027, 0.75, 0.1771], ["Ge", 0.2472, 0.5, 0.1771], ["Si", 0.5027, 0.25, 0.1771], ["Ge", 0.7472, 0.0, 0.1771], ["Si", 0.5027, 0.75, 0.1771], ["Ge", 0.7472, 0.5, 0.1771], ["Si", 0.1223, 0.125, 0.1329], ["Ge", 0.3778, 0.375, 0.1329], ["Si", 0.1223, 0.625, 0.1329], ["Ge", 0.3778, 0.875, 0.1329], ["Si", 0.6223, 0.125, 0.1329], ["Ge", 0.8778, 0.375, 0.1329], ["Si", 0.6223, 0.625, 0.1329], ["Ge", 0.8778, 0.875, 0.1329], ["Si", 0.004, 0.0038, 0.0868], ["Ge", 0.2471, 0.2518, 0.0879], ["Si", 0.0001, 0.5066, 0.0913], ["Ge", 0.245, 0.7557, 0.0882], ["Si", 0.5067, 0.9978, 0.0905], ["Ge", 0.747, 0.2526, 0.0876], ["Si", 0.5034, 0.5038, 0.0864], ["Ge", 0.7464, 0.7506, 0.0872], ["Si", 0.1239, 0.3955, 0.047], ["Ge", 0.3924, 0.1273, 0.0474], ["Si", 0.1196, 0.8776, 0.0414], ["Ge", 0.3949, 0.6519, 0.0445], ["Si", 0.6253, 0.3797, 0.0415], ["Ge", 0.8886, 0.1388, 0.0428], ["Si", 0.6236, 0.8804, 0.0432], ["Ge", 0.8842, 0.6284, 0.0451], ["Si", 0.9803, 0.3001, 0.0016], ["Ge", 0.273, 0.9922, 0.0032], ["Si", 0.0173, 0.7313, 0.9978], ["Ge", 0.2481, 0.5456, 0.0047], ["Si", 0.5367, 0.2248, 0.0004], ["Ge", 0.7464, 0.0174, 0.0022], ["Si", 0.4877, 0.7923, 0.9929], ["Ge", 0.766, 0.4998, 0.9986], ["Dy", 0.1245, 0.886, 0.8112], ["O", 0.9949, 0.9552, 0.5002], ["O", 0.511, 0.7017, 0.8499], ["O", 0.3855, 0.8925, 0.9798], ["Dy", 0.9637, 0.4238, 0.6848], ["Dy", 0.2584, 0.2884, 0.9688], ["Dy", 0.7822, 0.0643, 0.8903], ["O", 0.7187, 0.2953, 0.5048], ["O", 0.4394, 0.5824, 0.7545], ["Dy", 0.4998, 0.4972, 0.5829], ["O", 0.9077, 0.8623, 0.6746], ["O", 0.2693, 0.6784, 0.6752], ["O", 0.5629, 0.0864, 0.5914], ["O", 0.8646, 0.07, 0.5785], ["O", 0.0986, 0.9906, 0.6154], ["O", 0.44, 0.3207, 0.5506], ["O", 0.058, 0.2155, 0.6729], ["Dy", 0.0732, 0.7323, 0.6406], ["Dy", 0.9965, 0.7508, 0.5293], ["Dy", 0.443, 0.7542, 0.7838], ["O", 0.1137, 0.4926, 0.9026], ["O", 0.6572, 0.7663, 0.7517], ["O", 0.1039, 0.8959, 0.8828], ["O", 0.8151, 0.712, 0.4918], ["O", 0.3154, 0.4857, 0.8534], ["O", 0.1689, 0.0821, 0.8259], ["O", 0.876, 0.3855, 0.9788], ["O", 0.9554, 0.757, 0.9525], ["O", 0.4508, 0.6877, 0.5771], ["Dy", 0.961, 0.3521, 0.9009], ["O", 0.6548, 0.2105, 0.8758], ["O", 0.2229, 0.7376, 0.758], ["O", 0.2531, 0.4169, 0.7595], ["O", 0.5342, 0.9485, 0.788], ["Si", 0.2021, 0.4111, 0.8719], ["O", 0.7338, 0.6211, 0.662], ["O", 0.2526, 0.2918, 0.9], ["O", 0.2765, 0.0365, 0.5624], ["O", 0.3231, 0.4791, 0.9611], ["O", 0.2084, 0.783, 0.4936], ["Dy", 0.7793, 0.2521, 0.5861], ["O", 0.0121, 0.0146, 0.7604], ["O", 0.9533, 0.1599, 0.8966], ["O", 0.1465, 0.2595, 0.5936], ["O", 0.3126, 0.7222, 0.9096], ["Dy", 0.6079, 0.9423, 0.7197], ["O", 0.2266, 0.0856, 0.9613], ["O", 0.6405, 0.1326, 0.984], ["O", 0.9316, 0.42, 0.4654], ["O", 0.094, 0.6073, 0.4583], ["Dy", 0.4447, 0.416, 0.7921], ["O", 0.5531, 0.4175, 0.8815], ["O", 0.0627, 0.2721, 0.9607], ["O", 0.2699, 0.1195, 0.6452], ["Dy", 0.6495, 0.4375, 0.6789], ["O", 0.148, 0.7378, 0.5761], ["O", 0.896, 0.775, 0.7855], ["O", 0.6873, 0.4882, 0.5668], ["O", 0.0263, 0.5337, 0.6264], ["Dy", 0.4692, 0.7516, 0.6449], ["O", 0.9394, 0.5608, 0.5424], ["O", 0.259, 0.3426, 0.6649], ["Si", 0.3533, 0.379, 0.514], ["O", 0.73, 0.5814, 0.9539], ["Dy", 0.3818, 0.2104, 0.7009], ["Dy", 0.4396, 0.8624, 0.8863], ["Dy", 0.8372, 0.3845, 0.7856], ["Dy", 0.1266, 0.2363, 0.7795], ["O", 0.5193, 0.0893, 0.6795], ["O", 0.5449, 0.7479, 0.9481], ["O", 0.489, 0.3614, 0.7212], ["Dy", 0.4529, 0.2252, 0.8881], ["Si", 0.2635, 0.7874, 0.7111], ["O", 0.0163, 0.382, 0.7503], ["Dy", 0.7135, 0.8569, 0.8128], ["Si", 0.1753, 0.2399, 0.6428], ["O", 0.5878, 0.1141, 0.4717], ["O", 0.0123, 0.6124, 0.7101], ["O", 0.2581, 0.4659, 0.5358], ["O", 0.8179, 0.3857, 0.6379], ["O", 0.856, 0.9955, 0.8296], ["O", 0.6437, 0.3666, 0.807], ["O", 0.8991, 0.7676, 0.5919], ["Dy", 0.7884, 0.4896, 0.5052], ["Dy", 0.3698, 0.0581, 0.8065], ["O", 0.8349, 0.7178, 0.863], ["O", 0.0707, 0.6937, 0.8347], ["Dy", 0.3156, 0.8076, 0.5501], ["Dy", 0.8294, 0.578, 0.605], ["Dy", 0.7535, 0.7632, 0.9249], ["O", 0.6356, 0.5858, 0.46], ["O", 0.3184, 0.8677, 0.8239], ["Dy", 0.3471, 0.5024, 0.7009], ["O", 0.3843, 0.0492, 0.8813], ["O", 0.134, 0.6469, 0.983], ["Dy", 0.4473, 0.1214, 0.5386], ["O", 0.803, 0.3935, 0.8655], ["O", 0.4033, 0.8368, 0.7138], ["Si", 0.8831, 0.0571, 0.7826], ["O", 0.7709, 0.0097, 0.7541], ["O", 0.7882, 0.9549, 0.953], ["O", 0.4881, 0.5416, 0.6502], ["O", 0.1028, 0.3511, 0.8399], ["Dy", 0.442, 0.5785, 0.9002], ["O", 0.4557, 0.2614, 0.9601], ["O", 0.1215, 0.1211, 0.466], ["O", 0.658, 0.9023, 0.8808], ["Dy", 0.0263, 0.0111, 0.6894], ["Dy", 0.0332, 0.1146, 0.5547], ["Si", 0.2451, 0.0031, 0.6124], ["O", 0.9452, 0.2958, 0.554], ["Dy", 0.7902, 0.9205, 0.6202], ["Dy", 0.8227, 0.693, 0.7187], ["O", 0.6262, 0.8611, 0.6545], ["Dy", 0.106, 0.5538, 0.7703], ["O", 0.1621, 0.8768, 0.6925], ["O", 0.9041, 0.1994, 0.7895], ["O", 0.2772, 0.1322, 0.7486], ["Si", 0.6657, 0.351, 0.8581], ["Si", 0.9249, 0.683, 0.8245], ["O", 0.4453, 0.4596, 0.4842], ["O", 0.9215, 0.5489, 0.8057], ["Dy", 0.1393, 0.0804, 0.8937], ["O", 0.4407, 0.9527, 0.4953], ["O", 0.7919, 0.468, 0.7256], ["O", 0.3298, 0.887, 0.62], ["O", 0.4093, 0.244, 0.8222], ["Dy", 0.079, 0.4391, 0.5662], ["O", 0.7376, 0.1068, 0.6482], ["O", 0.5846, 0.2859, 0.6339], ["Dy", 0.1236, 0.7095, 0.905], ["O", 0.3064, 0.2583, 0.4893], ["Si", 0.5974, 0.1393, 0.6391]]}, "structure_after_r2scan": {"lattice_angstrom": [[11.106, 0.0, 0.0], [0.0, 11.106, 0.0], [0.0, 0.0, 31.348]], "sites_fractional": [["Si", 0.0277, 0.0058, 0.4507], ["Ge", 0.2232, 0.2246, 0.4382], ["Si", 0.0088, 0.5075, 0.4347], ["Ge", 0.2117, 0.7221, 0.4436], ["Si", 0.5143, 0.0116, 0.4448], ["Ge", 0.7214, 0.2307, 0.4488], ["Si", 0.5169, 0.5093, 0.4387], ["Ge", 0.7382, 0.7158, 0.4424], ["Si", 0.1218, 0.3722, 0.3952], ["Ge", 0.3778, 0.1149, 0.3981], ["Si", 0.1158, 0.872, 0.3996], ["Ge", 0.3752, 0.6276, 0.4007], ["Si", 0.6188, 0.3651, 0.3978], ["Ge", 0.8789, 0.1185, 0.4076], ["Si", 0.6211, 0.8695, 0.4029], ["Ge", 0.876, 0.6216, 0.3923], ["Si", 0.9955, 0.2435, 0.3558], ["Ge", 0.244, 0.9941, 0.3543], ["Si", 0.9999, 0.752, 0.3526], ["Ge", 0.2509, 0.4995, 0.3541], ["Si", 0.4966, 0.2456, 0.3536], ["Ge", 0.7492, 0.998, 0.3579], ["Si", 0.5008, 0.751, 0.3555], ["Ge", 0.7419, 0.4931, 0.3529], ["Si", 0.1223, 0.125, 0.31], ["Ge", 0.3778, 0.375, 0.31], ["Si", 0.1223, 0.625, 0.31], ["Ge", 0.3778, 0.875, 0.31], ["Si", 0.6223, 0.125, 0.31], ["Ge", 0.8778, 0.375, 0.31], ["Si", 0.6223, 0.625, 0.31], ["Ge", 0.8778, 0.875, 0.31], ["Si", 0.0027, 0.0, 0.2657], ["Ge", 0.2472, 0.25, 0.2657], ["Si", 0.0027, 0.5, 0.2657], ["Ge", 0.2472, 0.75, 0.2657], ["Si", 0.5027, 0.0, 0.2657], ["Ge", 0.7472, 0.25, 0.2657], ["Si", 0.5027, 0.5, 0.2657], ["Ge", 0.7472, 0.75, 0.2657], ["Si", 0.1223, 0.375, 0.2214], ["Ge", 0.3778, 0.125, 0.2214], ["Si", 0.1223, 0.875, 0.2214], ["Ge", 0.3778, 0.625, 0.2214], ["Si", 0.6223, 0.375, 0.2214], ["Ge", 0.8778, 0.125, 0.2214], ["Si", 0.6223, 0.875, 0.2214], ["Ge", 0.8778, 0.625, 0.2214], ["Si", 0.0027, 0.25, 0.1771], ["Ge", 0.2472, 0.0, 0.1771], ["Si", 0.0027, 0.75, 0.1771], ["Ge", 0.2472, 0.5, 0.1771], ["Si", 0.5027, 0.25, 0.1771], ["Ge", 0.7472, 0.0, 0.1771], ["Si", 0.5027, 0.75, 0.1771], ["Ge", 0.7472, 0.5, 0.1771], ["Si", 0.1223, 0.125, 0.1329], ["Ge", 0.3778, 0.375, 0.1329], ["Si", 0.1223, 0.625, 0.1329], ["Ge", 0.3778, 0.875, 0.1329], ["Si", 0.6223, 0.125, 0.1329], ["Ge", 0.8778, 0.375, 0.1329], ["Si", 0.6223, 0.625, 0.1329], ["Ge", 0.8778, 0.875, 0.1329], ["Si", 0.0044, 0.0015, 0.087], ["Ge", 0.2487, 0.2497, 0.0879], ["Si", 0.0008, 0.5046, 0.0915], ["Ge", 0.2475, 0.7526, 0.088], ["Si", 0.5051, 0.9976, 0.0896], ["Ge", 0.7458, 0.2507, 0.0875], ["Si", 0.503, 0.5018, 0.0861], ["Ge", 0.7459, 0.75, 0.0874], ["Si", 0.1231, 0.3893, 0.0472], ["Ge", 0.3883, 0.1243, 0.045], ["Si", 0.1213, 0.8735, 0.0415], ["Ge", 0.3913, 0.6441, 0.0422], ["Si", 0.6213, 0.3736, 0.0405], ["Ge", 0.8836, 0.1314, 0.0428], ["Si", 0.6195, 0.8748, 0.0423], ["Ge", 0.882, 0.6243, 0.0457], ["Si", 0.9794, 0.2907, 0.0038], ["Ge", 0.2728, 0.9839, 0.001], ["Si", 0.0191, 0.726, 0.9999], ["Ge", 0.2432, 0.5341, 0.0032], ["Si", 0.5324, 0.22, 0.9975], ["Ge", 0.7406, 0.0114, 0.0013], ["Si", 0.4854, 0.7841, 0.9911], ["Ge", 0.7652, 0.4921, 0.9996], ["Dy", 0.1172, 0.8692, 0.812], ["O", 0.9987, 0.9442, 0.496], ["O", 0.4974, 0.6789, 0.8493], ["O", 0.3831, 0.8831, 0.977], ["Dy", 0.9672, 0.3955, 0.684], ["Dy", 0.2542, 0.2725, 0.9682], ["Dy", 0.7802, 0.0488, 0.8893], ["O", 0.7326, 0.2894, 0.5003], ["O", 0.4717, 0.5525, 0.7539], ["Dy", 0.5121, 0.4418, 0.5903], ["O", 0.9374, 0.875, 0.6716], ["O", 0.292, 0.6482, 0.6652], ["O", 0.5407, 0.0753, 0.5876], ["O", 0.8868, 0.0609, 0.5747], ["O", 0.1051, 0.9413, 0.6127], ["O", 0.4387, 0.3084, 0.544], ["O", 0.0667, 0.2048, 0.6679], ["Dy", 0.06, 0.7218, 0.6439], ["Dy", 0.9831, 0.7398, 0.5327], ["Dy", 0.4534, 0.728, 0.7806], ["O", 0.104, 0.4745, 0.9034], ["O", 0.6597, 0.7454, 0.7532], ["O", 0.0912, 0.8783, 0.8812], ["O", 0.8126, 0.7076, 0.4915], ["O", 0.305, 0.4627, 0.8534], ["O", 0.1653, 0.0627, 0.8248], ["O", 0.8757, 0.376, 0.9799], ["O", 0.9527, 0.7581, 0.956], ["O", 0.4755, 0.6335, 0.5787], ["Dy", 0.9501, 0.3409, 0.9058], ["O", 0.6433, 0.1868, 0.8748], ["O", 0.2578, 0.6829, 0.7485], ["O", 0.2635, 0.4005, 0.7605], ["O", 0.5306, 0.932, 0.7822], ["Si", 0.1897, 0.3926, 0.8719], ["O", 0.7436, 0.5921, 0.6703], ["O", 0.2396, 0.2715, 0.8991], ["O", 0.2562, 0.0403, 0.56], ["O", 0.3147, 0.4639, 0.9595], ["O", 0.2352, 0.7682, 0.4957], ["Dy", 0.7949, 0.2408, 0.5825], ["O", 0.0156, 0.9672, 0.7585], ["O", 0.9474, 0.1496, 0.8965], ["O", 0.167, 0.2621, 0.5908], ["O", 0.2967, 0.6998, 0.9071], ["Dy", 0.6158, 0.9141, 0.7137], ["O", 0.2264, 0.07, 0.9569], ["O", 0.6378, 0.1281, 0.9821], ["O", 0.926, 0.4267, 0.4642], ["O", 0.0937, 0.6105, 0.4582], ["Dy", 0.4566, 0.391, 0.7922], ["O", 0.543, 0.3958, 0.8705], ["O", 0.0574, 0.2548, 0.9625], ["O", 0.2637, 0.0898, 0.6432], ["Dy", 0.6547, 0.4038, 0.6837], ["O", 0.1299, 0.6723, 0.5764], ["O", 0.8893, 0.7669, 0.7954], ["O", 0.696, 0.4511, 0.5689], ["O", 0.0141, 0.513, 0.6289], ["Dy", 0.4968, 0.719, 0.6407], ["O", 0.9286, 0.5513, 0.5438], ["O", 0.2779, 0.3188, 0.6639], ["Si", 0.3534, 0.384, 0.5119], ["O", 0.73, 0.5666, 0.9532], ["Dy", 0.3885, 0.1818, 0.6987], ["Dy", 0.4242, 0.8352, 0.8845], ["Dy", 0.8572, 0.3528, 0.7885], ["Dy", 0.1483, 0.2307, 0.7793], ["O", 0.5278, 0.0653, 0.6758], ["O", 0.5408, 0.737, 0.9463], ["O", 0.4923, 0.3276, 0.7235], ["Dy", 0.4391, 0.2057, 0.8842], ["Si", 0.2881, 0.7496, 0.7032], ["O", 0.0314, 0.3699, 0.7499], ["Dy", 0.7107, 0.8635, 0.8076], ["Si", 0.1885, 0.2246, 0.6391], ["O", 0.6072, 0.1178, 0.4603], ["O", 0.0136, 0.6007, 0.7107], ["O", 0.2764, 0.4843, 0.5375], ["O", 0.8142, 0.3608, 0.6402], ["O", 0.8545, 0.0007, 0.8262], ["O", 0.6553, 0.3251, 0.8025], ["O", 0.8964, 0.7496, 0.5951], ["Dy", 0.7815, 0.4859, 0.5057], ["Dy", 0.3648, 0.0316, 0.8023], ["O", 0.8864, 0.6673, 0.8765], ["O", 0.0818, 0.6656, 0.8296], ["Dy", 0.3069, 0.7061, 0.5547], ["Dy", 0.8241, 0.5577, 0.6091], ["Dy", 0.7602, 0.748, 0.9249], ["O", 0.6331, 0.5859, 0.458], ["O", 0.3127, 0.8433, 0.8184], ["Dy", 0.3599, 0.482, 0.7026], ["O", 0.3871, 0.0258, 0.8757], ["O", 0.1274, 0.6352, 0.982], ["Dy", 0.425, 0.1072, 0.5361], ["O", 0.7985, 0.3667, 0.8644], ["O", 0.4256, 0.8043, 0.7065], ["Si", 0.8935, 0.0346, 0.7764], ["O", 0.7737, 0.9899, 0.7505], ["O", 0.7803, 0.9451, 0.9524], ["O", 0.5078, 0.5163, 0.6553], ["O", 0.0894, 0.3365, 0.8394], ["Dy", 0.4281, 0.5557, 0.8981], ["O", 0.453, 0.2524, 0.956], ["O", 0.1202, 0.1186, 0.4637], ["O", 0.6769, 0.8744, 0.8771], ["Dy", 0.0733, 0.9993, 0.6905], ["Dy", 0.0518, 0.1142, 0.5494], ["Si", 0.2466, 0.97, 0.6057], ["O", 0.9615, 0.2922, 0.5533], ["Dy", 0.8172, 0.9207, 0.6208], ["Dy", 0.8205, 0.6356, 0.7317], ["O", 0.6481, 0.8411, 0.6495], ["Dy", 0.1157, 0.5395, 0.7686], ["O", 0.184, 0.8423, 0.6895], ["O", 0.9309, 0.1747, 0.7746], ["O", 0.2657, 0.1005, 0.7425], ["Si", 0.6626, 0.3227, 0.8542], ["Si", 0.9319, 0.6608, 0.8272], ["O", 0.4427, 0.4511, 0.4781], ["O", 0.9087, 0.5417, 0.7986], ["Dy", 0.1277, 0.0659, 0.8919], ["O", 0.4445, 0.9699, 0.4866], ["O", 0.801, 0.4302, 0.7292], ["O", 0.3379, 0.8555, 0.6067], ["O", 0.3845, 0.2224, 0.8183], ["Dy", 0.0843, 0.4471, 0.5678], ["O", 0.7322, 0.1044, 0.6367], ["O", 0.5633, 0.272, 0.6337], ["Dy", 0.1001, 0.6899, 0.9048], ["O", 0.278, 0.2755, 0.489], ["Si", 0.5895, 0.1253, 0.6331]]}, "definitions": "The barrier for holes is the channel's valence edge less the insulator's, and that for electrons is the insulator's conduction edge less the channel's. By our own rule, the glass's valence edge passes over one filled level for every 20 anions, which in oxides usually puts it 0.2 to 0.7 eV under the highest, and with nitrogen can put it further. Its conduction edge passes over up to as many empty levels that are spread over fewer than ten atoms.", "run_times": ["r²SCAN and HSE06 on the channel's crystal in our DFT code (8 atoms): 40 s on 16 vCPUs (AMD EPYC).", "melt, quench and vibrations of the glass with PET-MAD, 6 runs (104 atoms): 2,718 to 3,386 s each on 4 vCPUs (AMD EPYC).", "r²SCAN relaxation of the glass in our DFT code, 6 runs (104 atoms): 102 to 587 s each on 16 vCPUs (AMD EPYC, Intel Xeon).", "levels of the glass in our DFT code, once with HSE06 and twice with dielectric-dependent PBE0, 6 runs (104 atoms): 257 to 673 s each on 16 vCPUs (AMD EPYC, Intel Xeon).", "melt and quench of the insulator on the channel with PET-MAD, 10 runs (221 atoms): 556 to 2,001 s each on 16 vCPUs (AMD EPYC, Intel Xeon).", "r²SCAN relaxation of the stack in our DFT code, 10 runs (221 atoms): 196 to 421 s each on 16 vCPUs (AMD EPYC, Intel Xeon)."]}